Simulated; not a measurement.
{"formula": "Al4B6O15", "space_group": "R3", "property": "Bader charges", "method": {"name": "r²SCAN, with Bader's analysis of the density", "program": "our DFT code", "known_error": "In our tests on over 100 crystals, our DFT code's and VASP's mean charges of an element differed by 0.01 e in the median, and by about 0.3 e at most, in perchlorates, where our DFT code's match a calculation with all the electrons."}, "notes": ["A Bader charge is not an oxidation state: in a salt it's usually smaller, and in an alloy it also counts how the atoms share the space.", "Our own script averages the atoms' charges, and gives any maximum of the density on a bond between two like atoms of a non-metal or metalloid to those atoms.", "The remaining notes are on the crystal's structure and ground state.", "The gap in r²SCAN is typically 20 to 30% too narrow, by our tests."], "structure": {"cell": {"a": 11.439, "c": 6.48}, "sites": [["Al", "3a", 0, 0, 0], ["Al", "9b", 0.0242, 0.7674, 0.0578], ["B", "9b", 0.185, 0.0421, 0.3135], ["B", "9b", 0.1968, 0.1355, 0.6579], ["O", "9b", 0.0578, 0.155, 0.1804], ["O", "9b", 0.0702, 0.6844, 0.2594], ["O", "9b", 0.1549, 0.1176, 0.8593], ["O", "9b", 0.1622, 0.0274, 0.5254], ["O", "9b", 0.1748, 0.798, 0.8999]], "relaxed_in": "r²SCAN", "starting_structure": "a calculated one from the Materials Project"}, "values": {"mean_charges_e": {"Al": 2.6, "B": 2.44, "O": -1.67}, "mean_basin_volumes_Å3": {"Al": 3.1, "B": 1.5, "O": 14.5}}, "ground_state": {"method": "r²SCAN", "program": "our DFT code", "energy_above_hull_meV_per_atom": 0, "magnetic_order": "none"}, "notes_on_the_results": {"notes": ["The basins leave out 2% of the cell, where the density is under 0.001 electrons per bohr³."]}, "run_times": {"this_property": ["Our DFT code, r²SCAN single point with Bader charges (25 atoms, 175 k-points): 11 s on 16 vCPUs (AMD EPYC)."]}}